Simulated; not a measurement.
{"formula": "BaAgSn", "space_group": "P6_3/mmc", "property": "magnetic ground state among collinear orders", "method": {"name": "r²SCAN", "program": "dft", "known_error": "On metals with no moment on V to Ni or in an f shell in our tests, it told rightly whether a magnet has a net moment or is an antiferromagnet in 4 of 7, gave moments to 7 of 18 that have no magnetic order, and made weak magnets' moments several times too large. Its competing phases and elements may have used any of our builds. Put on one zero, their energies agreed within 0.13 meV per atom in nine of ten, but about one magnetic run in fifty ended in another state."}, "notes": ["The moments are spins alone, and a site's is that within a sphere whose radius is about 0.4 of its atom's shortest bond.", "The values with spin–orbit coupling rest on a further run, with no atom moved and the spins started along c. All the others leave it out.", "This is the lowest state found from six collinear starts."], "caution": "Some of these results are doubtful; see the notes after them.", "values": {"magnetic_order": "ferromagnetic", "kind_of_order_is_decided_in_this_method": false, "net_moment_μB_per_formula_unit": 0.25, "magnetisation_T": 0.029, "site_moments_μB": {"Sn": 0.05}, "spin_polarisation_at_fermi_level_percent": -60, "with_spin_orbit": {"net_spin_moment_μB_per_formula_unit": 0.39}, "without_it_on_the_same_k_points": {"net_spin_moment_μB_per_formula_unit": 0.41}}, "structure": {"cell": {"a": 4.784, "c": 9.961}, "sites": [["Ba", "2a", 0, 0, 0], ["Ag", "2c", "1/3", "2/3", 0.25], ["Sn", "2d", "1/3", "2/3", 0.75]], "relaxed_in": "r²SCAN", "starting_structure": "a calculated one, made by putting other elements into a structure from the Materials Project or the Crystallography Open Database and relaxing it with the learned potential PET-OMat"}, "ground_state": {"method": "r²SCAN", "program": "dft", "energy_above_hull_meV_per_atom": 56}, "notes_on_the_results": {"notes": ["Its moments are too faint for the states to be ranked, so the kind of order isn't decided.", "The polarisation is averaged over about 0.1 eV, and is negative since it favours the minority spin.", "The crystal lies 56 meV per atom above another structure of this formula, one from OQMD in space group Imm2.", "DFT often gives a metal weak moments that the real one lacks, so this one's may not be real.", "Its states at the Fermi level have no value with spin–orbit coupling, since the ground state and the further runs with it and without it don't all have the same net moment, which may or may not be the coupling's doing."]}}